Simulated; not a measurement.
{"formula": "Ag2ZnSiS4", "space_group": "Pc", "property": "point defect", "of": {"defect": "Ag on Zn's site"}, "method": {"name": "HSE06 supercell at one k-point, with the atoms held where r²SCAN left them after a search in PBEsol, and corrected for its size", "program": "VASP 6.6.1, with our DFT code for the band gap and the permittivities, and pydefect 0.10.1 for the correction", "known_error": "This sort of defect wasn't checked systematically, but donors' levels deeper than 0.1 eV were 0.3 eV from measured ones on average, and anion vacancies' 0.5 eV; it binds localised holes less deeply than our study in r²SCAN, by up to 2 eV in the widest gaps."}, "notes": ["Charges from +3 to −3 were calculated, in a supercell of 64 atoms whose images lie 12.1 Å apart. There, at one mean-value k-point, away from Γ, VASP relaxed 22 defect structures with PBEsol, and then, with r²SCAN, the best at each charge that the defect held. A relaxation stops, often at its first step in the second functional, once it is predicted to gain under 4 meV more in the first or 8 meV in the second, and that gain is counted. One that runs out of steps may have up to 50 meV left. The size correction (after Kumagai and Oba) uses a static permittivity of 8.5 to 8.7 by axis.", "Where Ag has a partly filled d or f shell, its levels are less sure, since its structures and spins are r²SCAN's, and a hybrid too can misplace such a shell.", "Only the nearest neighbours are listed, so longer bonds may be left out.", "The remaining notes are on the crystal's structure and ground state.", "r²SCAN puts Cu's and Ag's filled d levels too high, so such a compound's gap is typically 0.6 to 1.1 eV too narrow, and can close."], "caution": "Some of these results are doubtful; see the notes after them.", "structure": {"cell": {"a": 6.427, "b": 6.553, "c": 10.163, "beta": 128.8}, "sites": [["Ag", "2a", 0, 0.1536, 0], ["Ag", "2a", 0.234, 0.3205, 0.7475], ["Zn", "2a", 0.7418, 0.3142, 0.242], ["Si", "2a", 0.4979, 0.184, 0.4951], ["S", "2a", 0.1529, 0.1994, 0.4816], ["S", "2a", 0.4096, 0.3156, 0.2733], ["S", "2a", 0.6124, 0.1265, 0.0075], ["S", "2a", 0.8166, 0.3406, 0.7188]], "relaxed_in": "r²SCAN", "starting_structure": "a calculated one from the Materials Project"}, "values": {"host_band_gap_eV": 2.95, "stable_charges": [0, -1], "further_charges_may_be_stable": true, "transition_levels": [{"charges": "0/-1", "above_valence_band_eV": 0.56, "below_conduction_band_eV": 2.4}]}, "ground_state": {"method": "r²SCAN", "program": "our DFT code", "energy_above_hull_meV_per_atom": 0, "magnetic_order": "none"}, "notes_on_the_results": {"notes": ["VASP then ran HSE06 on four of the defect's structures and on the perfect cell, with the atoms held. Those are the states that were stable in r²SCAN or might become so, and the hybrid hasn't tested any other charge. The valence-band top is the perfect cell's highest level, moved by r²SCAN's step from its k-point to the true top, and the gap of 3.0 eV is HSE06's by our DFT code.", "As the Fermi level rises through the gap, the defect's charge goes from 0 to −1. (0/−1) lies 0.56 eV above the valence-band top and 2.40 eV below the conduction-band bottom. No positive state was found to be stable in the gap (but no starting structure put a second hole into the first one's distortion).", "Counting from the valence-band top, the study from r²SCAN's energies, in the same gap, has (0/−1) at 0.72 eV. That study's energy at a charge of 0 isn't plain r²SCAN's, whose self-interaction tends to spread a carrier. The trapped hole's energy is taken from its orbital, as calculated in the same structure without that carrier.", "At a charge of −1, it has 4 S at 2.49 to 2.53 Å, where Zn had 4 S at 2.32 to 2.36 Å. At a charge of 0, with one unpaired electron and 49% of the atoms' spin on two S and one Ag, it has 4 S at 2.43 to 2.54 Å, where Zn had 4 S at 2.32 to 2.36 Å.", "With self-interaction taken out, the study in r²SCAN traps a hole 0.72 eV from the valence-band top, at a charge of 0. Methods can differ by half an eV or more on such a carrier, even on one structure.", "HSE06 often makes so wide a gap too narrow, by a few tenths of an eV or, in the widest, by over 2 eV, so levels may lie further from one edge or both than is given, and one just inside the true gap may be missed."]}, "run_times": {"this_property": ["Our DFT code, r²SCAN single point (16 atoms, 36 k-points): 14 s on 4 vCPUs (AMD EPYC).", "Our DFT code, HSE06 single point with band energies (16 atoms, 36 k-points, bands at 1 k-point): 2.1 min on 16 vCPUs (AMD EPYC).", "Our DFT code, r²SCAN single point with band energies (16 atoms, 60 k-points, bands at 4 k-points): 22 s on 4 vCPUs (AMD EPYC).", "Our DFT code, r²SCAN DFPT Γ-point phonons, permittivity and Born charges with their ground state (16 atoms, 48 k-points, further k-points of its own for the field's response): 1.8 min on 16 vCPUs (AMD EPYC).", "pydefect, finite-size charge corrections, 32 runs: 2 to 3 s each on 4 vCPUs (AMD EPYC), summing to 72 s.", "Its runs, timed or not, include those on the perfect crystal, and the semilocal search for the defect's structures."]}}